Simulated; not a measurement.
{"formula": "MgV2O5", "space_group": "Cmcm", "property": "vacancy", "of": {"defect": "Mg vacancy", "charge": 0}, "method": {"name": "r²SCAN+U (U = 1 eV on V) supercell, relaxed in a fixed cell", "program": "dft"}, "notes": ["Those differ slightly, which adds to the error of any difference between the runs, and can by itself fail a check.", "It is in an antiferromagnetic supercell of 96 atoms that repeats every 10.4 Å.", "In the compound the chemical potential of Mg is at most its element's, and wherever it is lower, the vacancy costs less by as much.", "Only the neutral defect was calculated, though in a crystal with a gap a charged one may cost less.", "The remaining notes are on the crystal's structure and ground state.", "r²SCAN+U can choose the wrong magnetic order, or give one to a crystal that really has none.", "A U can give moments to a compound with one d electron that really has none, as it does the metal SrVO₃, and VO₂, whose ions really pair."], "values": {"formation_energy_with_its_atom_put_in_its_element_eV": 5.84, "element_as": "hcp Mg (space group P6_3/mmc)", "change_of_net_moment_muB": 2.0}, "structure": {"cell": {"a": 3.673, "b": 9.99, "c": 11.019}, "sites": [["Mg", "4c", 0, 0.1114, 0.25], ["V", "8f", 0, 0.1998, 0.5971], ["O", "4c", 0, 0.6982, 0.25], ["O", "8f", 0, 0.0408, 0.6273], ["O", "8f", 0, 0.2363, 0.078]], "relaxed_in": "r²SCAN+U (U = 1 eV on V)", "starting_structure": "a calculated one from the Materials Project"}, "ground_state": {"method": "r²SCAN+U", "program": "dft", "energy_above_hull_meV_per_atom": 20, "magnetic_order": "antiferromagnetic"}, "notes_on_the_results": {"notes": ["Relaxing moves the nearest atoms: 6 O by 0.06 to 0.17 Å outwards.", "The crystal's gap in r²SCAN+U is 2.25 eV, and the vacancy leaves 2.0 electrons in it, about 0.4 eV above the valence band, and 4.0 empty states in it, about 1.2 eV above the valence band, and 6.0 empty states in it, about 1.8 eV above the valence band. Further empty levels lie down to about 0.3 eV under the conduction band.", "If Mg's charge in the crystal is +2, as was assumed, its vacancy leaves two holes. A U can hold them on single atoms, so relaxations were started with them on chosen atoms, and with none chosen. In the lowest, they go mainly to 2 V at 3.1 Å from the empty site. The moment within those atoms' spheres is 0.1 μB, against 0.7 in the crystal. Of the three starts, two ended in that state. The start on 1 V at 3.1 Å and 1 V at 3.9 Å ended with them on 1 V at 3.1 Å and 1 V at 3.9 Å, 0.42 eV higher. No start put a lone hole on a single anion. Other placements may be lower.", "A learned potential (PET-OMat) gave DFT its first guess. It also pushed the atoms around this vacancy to look for other minima, and the lowest that it reached in that way led DFT to a higher form. Two further starting structures for DFT had a new bond between two of the vacancy's anions. Those gave no clearly lower form. Also relaxed: the same site from a pushed guess, 0.38 eV higher (its largest move is Mg's 2.08 Å, its shortest new contact is Mg–O at 2.07 Å and its highest filled level lies about 0.4 eV above the valence band)."]}, "run_times": {"this_property": ["The learned potential PET-OMat, relaxations of a supercell with a vacancy (95 atoms, 1 defect position): 3.2 min on 16 vCPUs (Intel Xeon).", "r²SCAN+U relaxation in a fixed cell, 12 runs (6 k-points, spin-polarised): from 89 s (96 atoms, 6 steps) to 7.9 min (95 atoms, 16 steps) on 16 vCPUs (AMD EPYC), summing to 55 min.", "r²SCAN+U single point, 2 runs (32 atoms, spin-polarised): 23 s (18 k-points) and 67 s (48 k-points) on 4 vCPUs.", "r²SCAN+U single point, 2 runs (95 atoms, 16 k-points, spin-polarised): 1.8 to 1.9 min each on 16 vCPUs (AMD EPYC).", "r²SCAN+U relaxation in a fixed cell, with its SCF unconverged (95 atoms, 6 k-points, spin-polarised, 2 steps): 20 min on 16 vCPUs (AMD EPYC).", "r²SCAN+U relaxation in a fixed cell (95 atoms, 6 k-points, spin-polarised, 14 steps): 2.3 h on 32 vCPUs (AMD EPYC).", "Together these used 96 vCPU-hours.", "Its runs, timed or not, include those on the perfect crystal, but not any shared ones behind its element's energy."]}}